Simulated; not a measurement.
{"formula": "TlPF6", "space_group": "R-3", "property": "relaxed structure and formation energy", "method": {"name": "r²SCAN", "program": "our DFT code", "known_error": "On oxides and halides in our tests, it missed measured formation enthalpies by 0.07 eV per atom and volumes by 1% on average. Its competing phases and elements may have used any of our builds. Put on one zero, their energies agreed within 0.13 meV per atom in nine of ten, but about one magnetic run in fifty ended in another state."}, "notes": ["The values with spin–orbit coupling rest on a further run, with no atom moved. All the others leave it out. In our tests on six compounds, our DFT code and VASP differed by 0.01 eV per atom on average in the coupling's effect on the formation energy.", "The hull is built from a list of measured and predicted phases of these elements, in the same method. Most of those were relaxed by a learned potential and then loosely by DFT, which in a few left the potential's cell as it was.", "Without spin–orbit coupling, which lowers free atoms of Tl, Pb, Bi and Po, the cohesive energy is too high.", "The formation energy is relative to hcp Tl, black P (measured enthalpies usually start from red P or else from white P, which lies higher) and F₂ molecules.", "Without spin–orbit coupling, the gap in r²SCAN of a halide of Tl or Pb is typically about 10% too narrow.", "With spin–orbit coupling a gap in r²SCAN is usually too narrow, so it needn't be nearer the real one than the gap without."], "values": {"formation_energy_eV_per_atom": -2.708, "energy_above_hull_meV_per_atom": 0, "cohesive_energy_eV_per_atom": 4.05, "band_gap_eV": 6.64, "gap_is_direct": false, "least_direct_gap_eV": 6.69, "density_g_per_cm3": 5.04, "volume_Å3_per_atom": 14.39, "magnetic_order": "none", "formation_energy_with_spin_orbit_eV_per_atom": -2.681, "band_gap_with_spin_orbit_eV": 6.27, "least_direct_gap_with_spin_orbit_eV": 6.32, "dimensions_of_bonding": 3, "is_polar": false, "nearest_neighbours_Å": {"P–F": 1.62, "Tl–F": 2.99}, "neighbours": {"Tl": "12 F (6 at 2.99 and 6 at 3.07 Å)", "P": "6 F at 1.62 Å", "F": "1 P at 1.62 Å and 2 Tl at 2.99 and 3.07 Å"}, "lowest_mixture_of_other_formulas": [{"formula": "PF5", "space_group": "P6_3/mmc", "share_of_atoms": 0.75, "formation_energy_eV_per_atom": -2.794, "structure_is_from": "the Materials Project"}, {"formula": "TlF", "space_group": "Pbcm", "share_of_atoms": 0.25, "formation_energy_eV_per_atom": -1.882, "structure_is_from": "the Materials Project"}], "energy_above_that_mixture_meV_per_atom": -142}, "measured": ["Measured on TlPF6 (phase not stated): density 4.6 g/cm³ (298 K).", "Measured on TlPF6 (cubic, Fm-3m): density 4.6 g/cm³.", "Measured on TlPF6 (Pa-3): volume 15.64 Å³/atom (diffraction)."], "structure": {"cell": {"a": 7.329, "c": 7.423}, "sites": [["Tl", "3a", 0, 0, 0], ["P", "3b", 0, 0, 0.5], ["F", "18f", 0.0564, 0.2014, 0.6265]], "relaxed_in": "r²SCAN", "before_relaxation": {"source": "a calculated one from the Alexandria database", "space_group": "R-3", "cell": {"a": 7.543, "c": 7.588}, "sites": [["Tl", "3a", 0, 0, 0], ["P", "3b", 0, 0, 0.5], ["F", "18f", 0.0754, 0.2023, 0.6255]]}}, "notes_on_the_results": {"notes": ["DFT reaches this structure both by itself and after a learned potential has taken the relaxation's first steps. No distortion of lower symmetry was looked for, except any that an order of spins or orbitals brings, so the crystal may be unstable against one.", "Through its 12 F, Tl shares faces with 2 P, edges with 6 Tl, and corners with 6 P. Through its 6 F, P shares faces with 2 Tl, and corners with 6 Tl.", "Another structure of this formula, one from the Materials Project in space group Pa-3, lies 1 meV per atom above the crystal, which counts as a tie, and its volume is about 3% larger.", "The relaxed crystal is itself among the listed phases, one built by analogy with a form of TlAsF₆.", "No moments survive from a start with parallel spins.", "The band gap is indirect, from a point near k = (0.69, −0.45, 0.5) to the zone-boundary point k = (0.5, 0, 0.5). The least direct gap lies at the zone-boundary point k = (0.5, 0, 0.5). Here k is in the reciprocal axes of the conventional cell."]}, "run_times": {"relaxation_and_ground_state": ["The learned potential PET-MAD, first guess at the structure, which DFT may not use (8 atoms): 11 s on 4 vCPUs (AMD EPYC).", "Our DFT code, r²SCAN single point, 3 runs (8 atoms): from 6 s to 9 s (both of those: 81 k-points, spin-polarised) on 4 vCPUs (Intel Xeon), summing to 22 s.", "Our DFT code, r²SCAN relaxation, 3 runs (8 atoms): from 9 s (54 k-points, 6 steps) to 14 s (81 k-points, 7 steps) on 4 vCPUs (Intel Xeon), summing to 33 s.", "Our DFT code, r²SCAN relaxation (8 atoms, 320 k-points, 2 steps): 8 s on 16 vCPUs (Intel Xeon).", "Our DFT code, r²SCAN single point with band energies, 3 runs (8 atoms, 81 k-points): from 5 s (bands at 38 k-points) to 16 s (bands at 110 k-points) on 4 vCPUs (Intel Xeon), summing to 26 s.", "Our DFT code, r²SCAN+SOC single point with band energies (8 atoms, 54 k-points, bands at 11 k-points): 13 s on 4 vCPUs (Intel Xeon).", "Our DFT code, r²SCAN+SOC single point with band energies (8 atoms, 54 k-points, with a search for the band edges over many further k-points): 5 s on 16 vCPUs (Intel Xeon).", "Together these used 10 vCPU-minutes."]}}